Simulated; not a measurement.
{"formula": "Ca2MgSb2", "space_group": "Cmc2_1", "property": "Seebeck coefficient against doping and temperature", "of": {"carriers": "holes"}, "method": {"name": "Boltzmann equation at a constant relaxation time, on HSE06's bands with spin–orbit coupling, as our own script fitted them to its levels and r²SCAN's", "program": "The DFT code and BoltzTraP2 26.3.1", "known_error": "In our tests on 16 doped crystals with gaps under 1 eV in r²SCAN, it missed 66 measured coefficients by 20 μV/K in the median, and nine in ten by under 70. Our checks add no k-points between the lines that a note describes, so a value can occasionally be off by several times what they show, above all where many bands cross near an edge, as in a supercell."}, "notes": ["Each mass is that of one parabolic band with as many holes and the same conductivity or Seebeck coefficient. Those are of the holes alone, and count the undoped crystal's own among them.", "The values without an axis are for grains of all orientations side by side.", "While one sign of carrier conducts, the coefficient depends on how the relaxation time changes with energy, and not on its length. The second set of values has scattering in proportion to the density of states, which in doped crystals missed measurements by more, nearly always falling short, and sometimes had the wrong sign.", "Doping only moves the Fermi level in the static crystal's bands, which is crude at 10²¹ per cm³. Phonon drag and polarons are left out, and whether the crystal can be so doped or so heated isn't calculated.", "The remaining notes are on the crystal's structure and ground state.", "Without spin–orbit coupling, a narrow gap in r²SCAN+rVV10 of a compound of Sb, Te, Hg or Tl can be too wide as well as too narrow.", "With spin–orbit coupling a gap in r²SCAN+rVV10 is usually too narrow, so it needn't be nearer the real one than the gap without."], "caution": "Some of these results are doubtful; see the notes after them.", "structure": {"cell": {"a": 4.631, "b": 17.309, "c": 7.39}, "sites": [["Ca", "4a", 0, 0.0254, 0], ["Ca", "4a", 0, 0.1987, 0.3209], ["Mg", "4a", 0, 0.4013, 0.1663], ["Sb", "4a", 0, 0.177, 0.767], ["Sb", "4a", 0, 0.4349, 0.7834]], "relaxed_in": "r²SCAN+rVV10", "starting_structure": "a calculated one from the Open Quantum Materials Database"}, "values": {"net_doping_per_cm3": [1e+18, 1e+19, 1e+20, 1e+21], "seebeck_coefficient_microvolt_per_K": {"300 K": [355, 172, 58, null], "600 K": [460, 268, 119, null], "900 K": [484, 338, 171, 65]}, "seebeck_coefficient_with_scattering_by_density_of_states_microvolt_per_K": {"300 K": [297, 117, 14, null], "600 K": [388, 197, 46, null], "900 K": [403, 252, 84, 8]}, "seebeck_coefficient_by_axis_microvolt_per_K": {"a": {"300 K": [377, 195, 75, null], "600 K": [494, 302, 145, null], "900 K": [406, 372, 199, 75]}, "b": {"300 K": [null, 172, 62, null], "600 K": [464, 272, 128, null], "900 K": [516, 346, 179, 59]}, "c": {"300 K": [349, 167, 49, null], "600 K": [448, 256, 103, null], "900 K": [502, 321, 153, 61]}}, "conductivity_over_relaxation_time_1e18_per_ohm_m_s": {"300 K": [0.084, 0.79, 5.8, null], "600 K": [0.069, 0.67, 5.4, null], "900 K": [0.062, 0.57, 5.0, 32]}, "conductivity_over_relaxation_time_by_axis_1e18_per_ohm_m_s": {"a": {"300 K": [0.035, 0.35, 3.6, null], "600 K": [0.036, 0.36, 3.6, null], "900 K": [0.041, 0.36, 3.5, 29]}, "b": {"300 K": [null, 0.62, 4.5, null], "600 K": [0.055, 0.53, 4.4, null], "900 K": [0.049, 0.46, 4.2, 28]}, "c": {"300 K": [0.15, 1.4, 9.1, null], "600 K": [0.12, 1.1, 8.2, null], "900 K": [0.095, 0.89, 7.2, 38]}}, "undoped_seebeck_coefficient_microvolt_per_K": {"600 K": -136, "900 K": -134}, "undoped_seebeck_coefficient_with_scattering_by_density_of_states_microvolt_per_K": {"600 K": null, "900 K": -133}, "undoped_seebeck_coefficient_by_axis_microvolt_per_K": {"a": {"600 K": -650, "900 K": -464}, "b": {"600 K": null, "900 K": null}, "c": {"600 K": 478, "900 K": 307}}, "undoped_conductivity_over_relaxation_time_1e18_per_ohm_m_s": {"600 K": 0.0008, "900 K": 0.023}, "undoped_conductivity_over_relaxation_time_by_axis_1e18_per_ohm_m_s": {"a": {"600 K": 0.0012, "900 K": 0.036}, "b": {"600 K": 0.00044, "900 K": 0.013}, "c": {"600 K": 0.00076, "900 K": 0.02}}, "undoped_carriers_of_each_sign_per_cm3": {"600 K": 5000000000000000.0, "900 K": 1.6e+17}, "fermi_level_below_the_valence_band_top_eV": {"300 K": [-0.04, 0.03, 0.18, null], "600 K": [-0.15, -0.02, 0.16, null], "900 K": [-0.28, -0.1, 0.12, 0.49]}, "conductivity_mass_in_electron_masses": {"300 K": [0.33, 0.36, 0.49, null], "600 K": [0.41, 0.42, 0.52, null], "900 K": [0.48, 0.49, 0.57, 0.88]}, "seebeck_mass_in_electron_masses": {"300 K": [0.34, 0.35, 0.42, null], "600 K": [0.39, 0.4, 0.48, null], "900 K": [0.45, 0.46, 0.53, 0.74]}, "highest_power_factor_over_relaxation_time_1e10_W_per_m_K2_s": {"300 K": 2.7, "600 K": 9.0, "900 K": 17}, "doping_at_that_power_factor_per_cm3": {"300 K": 4e+20, "600 K": 4e+20, "900 K": 4e+20}, "seebeck_coefficient_at_that_power_factor_microvolt_per_K": {"300 K": 40, "600 K": 76, "900 K": 107}, "with_a_coefficient_of_at_least_100_microvolt_per_K": {"highest_power_factor_over_relaxation_time_1e10_W_per_m_K2_s": {"300 K": 2.5, "600 K": 8.2}, "doping_at_that_power_factor_per_cm3": {"300 K": 2e+19, "600 K": 2e+20}, "seebeck_coefficient_at_that_power_factor_microvolt_per_K": {"300 K": 135, "600 K": 100}}, "gap_of_these_bands_eV": 0.85}, "ground_state": {"method": "r²SCAN+rVV10", "program": "dft", "energy_above_hull_meV_per_atom": 0, "magnetic_order": "none"}, "notes_on_the_results": {"notes": ["The bands are r²SCAN's, corrected by a fit to HSE06's own levels at 42 k-points. Near the edges the fit misses a point that is left out of it by about 3 meV, on average.", "The bands have a gap of 0.85 eV, against a gap of 0.70 eV in r²SCAN with spin–orbit coupling.", "Within 0.3 eV of their top, the valence bands have maxima at Γ (one valley) and at Γ (one valley, 0.22 eV lower).", "The sums count the calculated bands' states within 1.2 eV of the band edges, with BoltzTraP2's limit on the Fermi function's argument (fd._FD_XMAX) set to 60. For the second set, our script finds the mean squared velocity at each energy in bins of 0.005 meV, on up to eight randomly shifted k-meshes.", "BoltzTraP2 interpolated the bands from 554 k-points that symmetry leaves distinct, and misses further points near the edges by about 1 meV. The crystal's lattice planes lie up to 8.7 Å apart, so each k-point near a band edge was put on a line of 16 across the zone, at right angles to those planes. As a check, the sums were repeated with lines of half as many, and with a Fourier series that is smoother from one line to the next, each time with other random shifts. That changes the given tables of Seebeck coefficients and conductivities by 3% or less, with a coefficient's size taken as at least 86 μV/K and at most 500. Any that it changes by over 5%, or doesn't give, is null, as is an axis's coefficient wherever its conductivity is. So is any mass or power factor that rests on one, or itself changes by over 10%, or whose best doping isn't settled.", "The undoped crystal's own electrons and holes change the coefficient by 10 μV/K or more up to 10¹⁸ per cm³ at 900 K, and the second set's often at heavier doping and lower temperature too. Those values hang on the gap, and on giving electrons and holes the same relaxation time.", "The undoped values hang on the gap, and the coefficient above all on the assumption that electrons and holes have the same relaxation time. At 600 K they hold only for a perfect crystal, since a real one's defects can outnumber so few carriers. At 300 K so few carriers cross the gap that they aren't given.", "A Seebeck coefficient is also null where the Fermi level would lie over 0.5 eV beyond the gap, which wasn't calculated.", "The highest power factor is sought among the dopings of 10¹⁷ to 10²¹ per cm³ that give the coefficient the carriers' own sign, and leave the Fermi level within 0.5 eV of the gap. At 300 and 600 K its coefficient is under 100 μV/K in size, so the carriers' own conduction of heat would leave a poor thermoelectric."]}, "run_times": {"this_property": ["r²SCAN single point, 2 runs (10 atoms): 26 s (36 k-points) and 43 s (160 k-points) on 4 vCPUs (AMD EPYC).", "r²SCAN single point with band energies (10 atoms, 120 k-points, bands at 83 k-points): 11 s on 16 vCPUs (AMD EPYC).", "r²SCAN single point with band energies (10 atoms, 120 k-points, bands at 16 k-points): 37 s on 4 vCPUs (AMD EPYC).", "r²SCAN+SOC single point with band energies, 7 runs (10 atoms, 60 k-points): from 15 s (bands at 4 k-points) to 57 s (bands at 71 k-points) on 16 vCPUs (AMD EPYC), summing to 3.6 min.", "Gaussian-process model of a hybrid's correction to the bands, 3 runs: 1 to 2 s each on 4 vCPUs (AMD EPYC), summing to 5 s.", "HSE06+SOC single point with band energies, 4 runs (10 atoms, 36 k-points, light settings): from 91 s (bands at 6 k-points) to 97 s (bands at 9 k-points) on 32 vCPUs (AMD EPYC), summing to 6.2 min.", "r²SCAN+SOC single point with band energies, 3 runs (10 atoms, 60 k-points): from 3.6 min (bands at 120 k-points) to 3.7 min (bands at 119 k-points) on 16 vCPUs (Intel Xeon), summing to 11 min.", "BoltzTraP2, band interpolation and Boltzmann transport, 3 runs (10 atoms, 14 bands): from 26 s to 62 s (both of those: 554 irreducible k-points) on 4 vCPUs (AMD EPYC), summing to 2.2 min.", "BoltzTraP2, band interpolation and search for valleys (10 atoms, 14 bands, 201 irreducible k-points): 15 s on 4 vCPUs (AMD EPYC).", "Together these used 7.6 vCPU-hours."]}}